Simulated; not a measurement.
{"formula": "LaAuO3", "space_group": "Pbcm", "property": "refractive index and optical absorption", "method": {"name": "r²SCAN by independent particles, moved to HSE06's gap, without excitons, local fields, phonons or spin–orbit coupling", "program": "dft", "known_error": "In our tests on 54 crystals with direct gaps over 1.2 eV, it missed the refractive index measured below the gap by 3% on average, while Abbe numbers were about a quarter too high, and absorption near the edge was often only half the measured."}, "notes": ["If p, d or f levels of Au form a band edge, spin–orbit coupling mixes them, which can brighten a weak or forbidden transition, though not one that parity forbids, and can shrink the spread between polarisations. r²SCAN misplaces the f levels of La, so the transitions from or to them are unreliable.", "If this gap lies between the filled and the empty d levels of Au, excitations within that shell can absorb light far below it.", "The onsets share the error of HSE06's gap. In our one test on a compound with trivalent Cu, Ag or Au, the mixed-valent AgO, HSE06's gap was a few tenths of an eV narrower than the measured one, though it often overstates other metals' gaps between d levels.", "Coordinates of k are in the reciprocal axes of the conventional cell.", "The remaining notes are on the crystal's structure and ground state.", "In our tests on compounds of Rh, Ir, Pd, Pt or Au with oxygen or a halogen, the gap in r²SCAN was typically 30 to 50% narrower than HSE06's, which may itself be too wide."], "caution": "Some of these results are doubtful; see the notes after them.", "structure": {"cell": {"a": 4.045, "b": 13.111, "c": 5.705}, "sites": [["La", "4d", 0.235, 0.0818, 0.25], ["Au", "4d", 0.428, 0.8295, 0.25], ["O", "4c", 0.3311, 0.25, 0], ["O", "8e", 0.2438, 0.5795, 0.5061]], "relaxed_in": "r²SCAN", "starting_structure": "a measured one from the Crystallography Open Database"}, "values": {"refractive_index_at_long_wavelengths": 2.23, "electronic_permittivity": 4.97, "refractive_index_at_589_nm": 2.31, "refractive_index_at_589_nm_by_polarisation": {"along a": 2.14, "along b": 2.28, "along c": 2.5}, "birefringence_at_long_wavelengths": 0.3, "birefringence_at_589_nm": 0.353, "abbe_number": 20, "onset_of_direct_absorption_at_1_per_μm_eV": 3.66, "onset_above_band_gap_eV": 0.15, "onset_of_direct_absorption_at_10_per_μm_eV": 4.1, "direct_absorption_at_589_nm_per_μm": 0, "efficiency_of_an_ideal_solar_cell_0.5_μm_thick_by_direct_absorption_percent": 0.8}, "ground_state": {"method": "r²SCAN", "program": "dft", "energy_above_hull_meV_per_atom": 0, "magnetic_order": "none"}, "notes_on_the_results": {"notes": ["Every transition is moved up by 1.26 eV, which makes the least direct gap 3.51 eV, as in HSE06. That is also its band gap.", "The transition across r²SCAN's least direct gap, at a point near k = (0.03, 0, 0.33), is weak: its Kane energy 2|p|²/m is 0.04 eV, as a mean over polarisations (0.01 along a, 0.00 along b and 0.12 along c). That is summed over the 2 transitions within about 0.03 eV of the lowest. The first transition at that point whose mean Kane energy is 1 eV or more lies 1.73 eV higher.", "Some polarisation reaches 1 per μm at 3.53 eV, and at 3.92 eV all of them do, a spread of 0.39 eV. By axis, it is first reached at 3.92 eV along a, 3.78 eV along b and 3.53 eV along c.", "Up to 11 eV, the mean ε₂, smoothed, has 5 peaks, of which the lowest in energy and the most prominent are 4.0 at 4.9 eV, 6.2 at 6.4 eV, 5.1 at 7.1 eV and 4.7 at 8.2 eV.", "Spin–orbit coupling, which is left out, narrows the least direct gap by 0.06 eV, and may move the onsets by as much.", "In hindsight, the test on AgO probably shows no error of HSE06's."]}, "run_times": {"this_property": ["HSE06 single point with band energies (20 atoms, 32 k-points, bands at 5 k-points): 40 s on 16 vCPUs (AMD EPYC).", "r²SCAN single point with independent-particle optics, 2 runs (20 atoms, 64 k-points): 20 s (1 k-point for the optics, 78 empty bands) and 8.4 min (112 empty bands) on 4 vCPUs (AMD EPYC).", "Together these used 46 vCPU-minutes."]}}